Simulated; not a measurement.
{"formula": "K3Rh2IrSe6", "space_group": "C2/m", "property": "orbital make-up of the electronic states", "method": {"name": "r²SCAN, with Löwdin's projections of the states", "program": "our DFT code", "known_error": "In our tests on 61 crystals, our DFT code and VASP agreed within 0.05 eV on a centre and 1 point on a share nine times in ten, but another choice of orbitals often changes a share by 10 to 60% of itself, and typically moves a centre by 0.1 eV, or by 0.3 for an early metal's d and 0.7 for a metal's p."}, "notes": ["Our DFT code projects the states on free atoms' orbitals, made orthogonal by Löwdin's method, and our own script averages over energy, so counts and shares are approximate.", "A shell's centre is the mean energy of the middle 80% of its filled states, over all its element's atoms, and its marks are the means around their 10% and 90% points. Its count includes its share of the bonds, so a formally empty shell has one too.", "Energies are from the valence-band top, and states are counted down to −12 eV, or −17 for K 3p and Se 4p. A shell may have gaps between its marks, so its centre is a mean and needn't be a level. Weight in a distant band can pull a mark far out, and the centre too.", "The shares of the highest filled and the lowest empty state are means over any states that are degenerate with them. Those within 0.3 eV can differ, since a flatter band nearby can outweigh that state.", "The rest of the states lies in shells that aren't named, such as most elements' outer s, or in no orbital, as between the atoms. Most metals' empty p shells aren't projected on, so their neighbours' counts and shares take in part of that weight.", "These states are calculated without spin–orbit coupling, which would split Ir 5d and Se 4p."], "values": {"filled_shells": {"K 3p": {"electrons_per_atom": 6.0, "centre_eV": -14.54, "lower_mark_eV": -14.8, "upper_mark_eV": -14.2}, "Rh 4d": {"electrons_per_atom": 8.0, "centre_eV": -2.22, "lower_mark_eV": -4.6, "upper_mark_eV": -0.7}, "Ir 5d": {"electrons_per_atom": 7.7, "centre_eV": -2.29, "lower_mark_eV": -4.8, "upper_mark_eV": -0.4}, "Se 4p": {"electrons_per_atom": 4.6, "centre_eV": -3.13, "lower_mark_eV": -5.1, "upper_mark_eV": -0.7}}, "shares_within_0.3_eV_of_the_valence_band_top_percent": {"Se 4p": 47, "Ir 5d": 25, "Rh 4d": 23, "the rest": 4}, "shares_within_0.3_eV_of_the_conduction_band_bottom_percent": {"Rh 4d": 38, "Se 4p": 32, "Ir 5d": 7, "the rest": 24}, "shares_of_the_highest_filled_state_percent": {"Se 4p": 46, "Rh 4d": 29, "Ir 5d": 23, "the rest": 2}, "shares_of_the_lowest_empty_state_percent": {"Rh 4d": 37, "Se 4p": 23, "Ir 5d": 10, "the rest": 30}}, "structure": {"cell": {"a": 6.687, "b": 11.58, "c": 7.432, "beta": 107.45}, "sites": [["K", "2a", 0, 0, 0], ["K", "4g", 0, 0.3331, 0], ["Rh", "4h", 0, 0.1667, 0.5], ["Ir", "2d", 0, 0.5, 0.5], ["Se", "4i", 0.2237, 0, 0.6703], ["Se", "8j", 0.2233, 0.3335, 0.6703]], "relaxed_in": "r²SCAN", "starting_structure": "a calculated one from the Alexandria database"}, "ground_state": {"method": "r²SCAN", "program": "our DFT code", "energy_above_hull_meV_per_atom": 3, "magnetic_order": "none"}, "notes_on_the_results": {"notes": ["The highest energy at which K 3p holds most of the states is −14.23 eV, with no empty range between that and the next filled states.", "The remaining notes are on the crystal's structure and ground state.", "At its size, the gap in r²SCAN is typically 20 to 40% too narrow, by our tests, and can be under half the real one."]}, "run_times": {"this_property": ["Our DFT code, r²SCAN single point with density of states (12 atoms, 100 k-points, 800-point k-mesh for the density of states): 56 s on 16 vCPUs (Intel Xeon)."]}}